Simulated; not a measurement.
{"material": "A free film of tetragonal (P4₂/nmc) Hf0.5Zr0.5O2 with (101) faces, 5 layers of cations thick, at its crystal's own lattice, with 4 × (HF taken up) on each face of the cell", "series": ["A free film of tetragonal (P4₂/nmc) Hf0.5Zr0.5O2 with (101) faces, 5 layers of cations thick, at its crystal's own lattice, with both faces ended alike. What changes is the ending.", "A free film of a compound in the phase tetragonal (P4₂/nmc) with (101) faces, 5 layers of cations thick, at its crystal's own lattice, with 4 × (HF taken up) on each face of the cell. What changes is the compound.", "A free film of Hf0.5Zr0.5O2 with faces that come from the fluorite cube's {111}, 5 layers of cations thick, at its crystal's own lattice, with 4 × (HF taken up) on each face of the cell. What changes is the phase and its face.", "A free film of tetragonal (P4₂/nmc) Hf0.5Zr0.5O2 with (101) faces, 5 layers of cations thick, at its crystal's own lattice, with n × (HF taken up) on each face of the cell. What changes is the number n."], "method": "Plane-wave PAW DFT in VASP 6.6.1, with static nuclei and a 600 eV cutoff, on a neutral periodic film of Hf10Zr10O40F8H8 with 14 Å of vacuum and a dipole correction. It was cut from the crystal's r²SCAN+rVV10 structure (indexed on a cell of 3.580, 3.580 and 5.181 Å at 90.0°, 90.0° and 90.0°), with a face of 7.159 × 7.243 Å at 60.4°. Hf and Zr fill alternate planes, which cross the film. Energies are on a 1×2 k-mesh that is shifted off Γ. Levels are on a 2×2 one with Γ, which can miss a band's edge, and so are HSE06's energies, as differences from r²SCAN+rVV10's. One-shot HSE06 is HSE06's energy and levels on r²SCAN+rVV10's orbitals, without self-consistency. There is no vibrational energy, substrate or electrode. The learned potential PET-MAD, with an electrostatic term of ours, relaxed 1747 arrangements of a face on 1 cut of the crystal, with the inside held, and then 48 whole films. It also relaxed 6 starts made from the forms that like films take at another thickness or strain, in a smaller cell or in a like compound, or from its own with Hf and Zr exchanged. This film comes from such a start. With steps from PET-MAD, r²SCAN+rVV10 relaxed 8 structures, and this is the lowest that keeps the phase. The others ended +0.03, -0.09, -0.10, +0.19, +0.23, +0.23 and +0.34 eV from it. No larger cell was searched, and no other phase unless this film or a like one fell into it. Every atom was free, with no symmetry. The other functionals' values are single points on that structure and on its crystal's. By our own marks, a film keeps its phase if at most a twentieth of its middle layers' bonds break, as few are new, and as vectors they lie within 0.3 Å of the crystal's on average, and keep 40% of the differences between their lengths. A bond that moves by over 1.2 Å counts as broken.", "known_errors": ["We have no measured energy for this sort of ending.", "The crystals' ionisation energies in HSE06, one-shot or self-consistent, against 9 from photoemission on oxides and GaN: 7% off on average (our mark is 10%), and 3 are too large in size; the changes between them are 71% off (mark 50%), and 24 of 27 go the right way. This missed our marks.", "A search with twice the effort, from another seed, found a lower form, by over 0.02 J/m², in 3 of 34 films with an ending or moved ions that keep their phase. The largest gain was 0.09 J/m², or 8% of their mean surface energy.", "The records give the forms so found, but a film with no such start may have missed as much.", "With hydrogen on the faces, the levels depend on which of several nearly tied arrangements is lowest. In 33 of our first 94 watered films with several forms, those within 0.1 eV of each other differed by over 0.5 eV in the vacuum's step, and by up to 1.9 eV, or 30% of an ionisation energy.", "In PBEsol, Quantum ESPRESSO's energies for each area differ from VASP's by 1.1% on average, in 82 of our bare films.", "On average over the 306 of our bare Hf0.5Zr0.5O2 films that had both, one-shot HSE06 differs from self-consistent HSE06 by 0.2% in the energy for each area, +0.05 eV (+0.6%) in the ionisation energy and +0.13 eV (+2.4%) in the gap."], "doubts": ["Some of these results are doubtful; see the notes after them."], "thickness_at_the_crystal's_density_nm": 1.47, "r²SCAN+rVV10_phase": "Of the 64 bonds that its middle has as cut, it has broken 0, and it has made 0 new. As vectors they lie 0.08 Å from the crystal's, and have 111% of the differences between their lengths. The coordination there is 6.6. So it keeps its phase. It is only metastable, as another film that was found lies 0.10 eV a cell (5 meV per cation) lower in r²SCAN+rVV10, at the same lattice. Of the 64 bonds that that one's middle has as cut, it has broken 8, and it has made 0 new. As vectors they lie 0.28 Å from the crystal's, and have 136% of the differences between their lengths. The coordination there is 6.1. So it has left its phase, as it was cut. Of the compound's crystals that we calculated, each turned and strained to fit, the nearest to its middle is tetragonal (P4₂/nmc), with the atoms a root-mean-square 0.21 Å off, and the next is polar orthorhombic (Pca2₁), at 0.30 Å. That is no close fit.", "energies": {"about": "The film's energy over that of its crystal and the gases, for the area of its two faces, so it's their mean. The cell takes up 8 HF, as free molecules at 0 K.", "surface_energy_J_per_m2": {"r²SCAN+rVV10": -0.938, "r²SCAN": -1.035, "PBEsol": -0.909, "LDA": -1.131, "one-shot HSE06": -0.896}, "the_compound's_usual_phase": "monoclinic (P2₁/c)", "the_film's_energy_over_that_phase's_crystal_and_the_gases_meV_per_cation": {"r²SCAN+rVV10": -169.2, "r²SCAN": -177.0, "PBEsol": -149.2, "LDA": -233.6, "one-shot HSE06": -126.3}, "its_own_crystal's_part_of_that_meV_per_cation": {"r²SCAN+rVV10": 94.9, "r²SCAN": 114.1, "PBEsol": 106.6, "LDA": 84.7, "one-shot HSE06": 125.9}, "coverage": "8.87 × (HF taken up) per nm²", "energy_of_the_change_from_the_bare_film_eV": {"for": "each (HF taken up)", "r²SCAN+rVV10": -1.721, "r²SCAN": -1.625, "PBEsol": -1.496, "LDA": -1.811, "one-shot HSE06": -1.46, "methods_agree_on_the_sign": "yes"}}, "r²SCAN+rVV10_stress": {"about": "The film's stress beyond its crystal's, as the mean of its two faces. It's positive where a face would shrink, and x is along the cell's first axis.", "surface_stress_N_per_m": {"xx": -2.04, "yy": -0.12, "xy": 0.14}}, "levels_eV": {"the_top's_vacuum_over_the_bottom's": {"r²SCAN+rVV10": 0.22, "r²SCAN": 0.22, "PBEsol": 0.21, "LDA": 0.21}, "about_the_edges": "Against the vacuum beside each face. The film's own edges are its last filled and first empty levels, wherever in the film they lie. The crystal's edges are those of the bulk, placed by the mean potential at the middle layers' cations, so they leave out surface states and confinement.", "the_film's_own_edges": {"r²SCAN+rVV10": {"top": {"ionisation_energy": 7.04, "electron_affinity": 2.13}, "bottom": {"ionisation_energy": 6.81, "electron_affinity": 1.91}, "gap": 4.91}, "one-shot HSE06": {"top": {"ionisation_energy": 7.77, "electron_affinity": 1.62}, "bottom": {"ionisation_energy": 7.55, "electron_affinity": 1.4}, "gap": 6.15}}, "the_crystal's_edges": {"r²SCAN+rVV10": {"top": {"ionisation_energy": 7.02, "electron_affinity": 2.2}, "bottom": {"ionisation_energy": 6.79, "electron_affinity": 1.97}, "gap": 4.82}, "one-shot HSE06": {"top": {"ionisation_energy": 7.72, "electron_affinity": 1.69}, "bottom": {"ionisation_energy": 7.49, "electron_affinity": 1.46}, "gap": 6.03}}, "change_in_the_crystal's_ionisation_energy_from_the_bare_film_as_the_faces'_mean": {"r²SCAN+rVV10": -0.73, "one-shot HSE06": -0.73, "methods_agree_on_the_sign": "yes"}}, "r²SCAN+rVV10_structure": {"about": "Coordinations are Hoppe's effective ones, with their weighted bond lengths. An anion's charge is Bader's, with its hydrogens'. A face's anions are those down to 1.2 Å under its outer layer of cations.", "space_group_within_0.05_A": "P1", "its_cut_leaves_two_like_faces": true, "the_crystal": {"coordination": 6.7, "bond_A": 2.15, "bader_charge_e": 2.68, "anions": ["8 O on 4 cations at 2.22 Å, -1.34 e"]}, "layers_of_cations_from_the_top": {"coordination": [6.1, 6.4, 6.6, 6.3, 6.2], "bond_A": [2.091, 2.138, 2.144, 2.133, 2.093], "bader_charge_e": [2.7, 2.68, 2.68, 2.68, 2.7]}, "spacings_between_them_A": [2.987, 2.964, 2.967, 2.995], "their_changes_from_the_crystal's_percent": [1.4, 0.6, 0.8, 1.7], "each_face's_anions_and_any_foreign_ones_inside": {"top": ["2 F on 1 cation at 1.99 Å, -0.74 e", "1 F on 2 cations at 2.15 Å, -0.77 e", "1 F on 3 cations at 2.31 Å, -0.78 e", "4 O on 3 cations at 2.10 Å, -1.31 e", "2 O on 4 cations at 2.22 Å, -1.34 e", "2 OH2 on 1 cation at 2.38 Å, +0.03 e"], "bottom": ["2 F on 1 cation at 2.01 Å, -0.75 e", "1 F on 2 cations at 2.15 Å, -0.77 e", "1 F on 3 cations at 2.32 Å, -0.78 e", "4 O on 3 cations at 2.09 Å, -1.31 e", "2 O on 4 cations at 2.21 Å, -1.34 e", "2 OH2 on 1 cation at 2.34 Å, +0.04 e"]}, "cell_A": [[7.159, 0.0, 0.0], [3.58, 6.297, 0.0], [0.0, 0.0, 31.4]], "fractional_positions": {"H": "0.1696 0.0306 0.7774; 0.5919 0.0885 0.7729; 0.7332 0.1984 0.7664; 0.2501 0.1812 0.7608; 0.6699 0.4911 0.2404; 0.1889 0.4468 0.2348; 0.3356 0.5540 0.2301; 0.7116 0.6690 0.2226", "O": "0.2847 0.0313 0.7616; 0.7228 0.0705 0.7604; 0.9777 0.0880 0.7034; 0.4640 0.0837 0.6937; 0.6183 0.3108 0.6706; 0.0739 0.3509 0.6687; 0.1279 0.7287 0.6645; 0.6138 0.7053 0.6602; 0.2499 0.9715 0.6246; 0.7699 0.9574 0.6241; 0.3136 0.3926 0.6151; 0.8041 0.3983 0.6055; 0.9455 0.6253 0.5763; 0.4308 0.6311 0.5762; 0.4736 0.0480 0.5673; 0.9725 0.0440 0.5658; 0.1113 0.2795 0.5287; 0.6086 0.2828 0.5287; 0.6435 0.7116 0.5199; 0.1455 0.7128 0.5181; 0.7769 0.9425 0.4838; 0.2757 0.9434 0.4810; 0.3218 0.3657 0.4725; 0.8149 0.3709 0.4716; 0.9611 0.6108 0.4357; 0.4512 0.6003 0.4332; 0.4937 0.0173 0.4262; 0.9737 0.0306 0.4244; 0.1176 0.2588 0.3967; 0.6030 0.2590 0.3859; 0.1556 0.6943 0.3761; 0.6807 0.6710 0.3760; 0.3225 0.9550 0.3413; 0.7954 0.9168 0.3354; 0.8585 0.2807 0.3352; 0.2996 0.3461 0.3295; 0.4597 0.5714 0.3088; 0.9363 0.5598 0.2972; 0.2047 0.5706 0.2423; 0.6152 0.6458 0.2403", "F": "0.7925 0.3940 0.7592; 0.2511 0.4028 0.7482; 0.8510 0.6869 0.7223; 0.4203 0.6354 0.7212; 0.0824 0.9486 0.2801; 0.5080 0.0198 0.2781; 0.6892 0.2585 0.2532; 0.1294 0.2528 0.2405", "Hf": "0.7950 0.4349 0.6968; 0.3048 0.4208 0.6865; 0.1228 0.7592 0.5969; 0.6289 0.7458 0.5957; 0.4620 0.0712 0.5015; 0.9603 0.0745 0.5008; 0.2899 0.4019 0.4086; 0.7961 0.3827 0.4061; 0.6181 0.7343 0.3129; 0.1286 0.6811 0.3123", "Zr": "0.7928 0.9599 0.6888; 0.2978 0.9295 0.6884; 0.1247 0.2631 0.5942; 0.6293 0.2552 0.5932; 0.9610 0.5802 0.5007; 0.4607 0.5787 0.4994; 0.2931 0.9077 0.4056; 0.7990 0.8920 0.4040; 0.6173 0.2321 0.3141; 0.1233 0.2168 0.3035"}}, "notes_on_the_results": {"doubts": ["The bare film that its change counts from is only metastable, 0.03 J/m² over one that has left the phase, in r²SCAN+rVV10.", "No barrier towards the lower film was calculated, so this one may only rest on a shoulder on the way there."]}, "run_times": ["a crystal's r²SCAN+rVV10 relaxation in VASP, with steps from PET-MAD, 5 runs (12 to 24 atoms): 246 to 776 s each on 16 vCPUs (AMD EPYC, Intel Xeon).", "a search of the faces with the learned potential PET-MAD, 5 runs (60 to 76 atoms): 301 to 1,546 s each on 16 vCPUs (AMD EPYC, Intel Xeon).", "a film's r²SCAN+rVV10 relaxation in VASP, with steps from PET-MAD, 17 runs (60 to 76 atoms): 713 to 2,265 s each on 16 vCPUs (AMD EPYC, Intel Xeon).", "relaxations with the learned potential PET-MAD, 4 runs (60 to 76 atoms): 79 to 122 s each on 8 vCPUs (Intel Xeon).", "a film's single points in VASP, in r²SCAN+rVV10, r²SCAN, PBEsol and the LDA, with Bader's charges by critic2, 2 runs (60 to 76 atoms): 989 to 2,268 s each on 16 vCPUs (AMD EPYC).", "a film's one-shot HSE06 single point in VASP, after one in r²SCAN+rVV10 (76 atoms): 1,828 s on 32 vCPUs (AMD EPYC).", "a crystal's single points in VASP, in r²SCAN+rVV10, r²SCAN, PBEsol and the LDA, with Bader's charges by critic2 (12 atoms): 261 s on 8 vCPUs (AMD EPYC).", "a crystal's one-shot HSE06 single point in VASP, after one in r²SCAN+rVV10, 3 runs (12 atoms): 203 to 313 s each on 8 vCPUs (AMD EPYC).", "a crystal's single points in VASP, in r²SCAN+rVV10, r²SCAN, PBEsol and the LDA, with Bader's charges by critic2, 2 runs (12 atoms): 192 to 322 s each on 16 vCPUs (AMD EPYC).", "a film's one-shot HSE06 single point in VASP, after one in r²SCAN+rVV10 (60 atoms): 1,426 s on 16 vCPUs (AMD EPYC).", "a molecule's r²SCAN+rVV10 relaxation in VASP, and its single points in the other functionals (2 atoms): 496 s on 16 vCPUs (AMD EPYC)."]}